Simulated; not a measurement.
{"formula": "CsZn3F9", "space_group": "P6/mmm", "property": "electric field gradients and quadrupole couplings", "method": {"name": "r²SCAN", "program": "dft", "known_error": "In our tests on 74 crystals, 83 quadrupole couplings of various elements lay typically 10% from the measured ones, and within 25% four times in five, though small ones can be far off."}, "notes": ["The gradients are for atoms at rest. Vzz is the tensor's principal value of largest size. A coupling is the size of eQVzz/h, for the isotope's tabulated quadrupole moment Q (Stone, IAEA, INDC(NDS)-0833, 2021). A site's number counts its element's sites in the structure's order."], "caution": "Some of these results are doubtful; see the notes after them.", "structure": {"cell": {"a": 7.399, "c": 3.862}, "sites": [["Cs", "1a", 0, 0, 0], ["Zn", "3g", 0.5, 0, 0.5], ["F", "3f", 0.5, 0, 0], ["F", "6m", 0.2042, 0.4084, 0.5]], "relaxed_in": "r²SCAN", "starting_structure": "a calculated one from the Alexandria database"}, "values": {"sites": {"Cs": {"Vzz_1e21_V_per_m2": 5.75, "asymmetry": 0.0, "isotope": "133Cs", "quadrupole_coupling_size_MHz": 0.477, "highest_NQR_line_MHz": 0.102}, "Zn": {"Vzz_1e21_V_per_m2": 1.51, "asymmetry": 0.5, "Vzz_axis": "along c (towards a neighbouring F)", "isotope": "67Zn", "quadrupole_coupling_size_MHz": 4.45, "highest_NQR_line_MHz": 1.28}, "F1": {"Vzz_1e21_V_per_m2": 21.1, "asymmetry": 0.04}, "F2": {"Vzz_1e21_V_per_m2": 17.3, "asymmetry": 0.2}}}, "ground_state": {"method": "r²SCAN", "program": "dft", "energy_above_hull_meV_per_atom": 21, "magnetic_order": "none"}, "notes_on_the_results": {"notes": ["At Zn, a coarser mesh of k-points changes the gradient by 17%.", "At Cs, F1 and F2, a coarser mesh of k-points may change the gradient by up to a quarter, or by 0.04 × 10²¹ V/m² where it is small.", "The remaining notes are on the crystal's structure and ground state.", "By the formula's charges, its anions' p bands have holes, which r²SCAN tends to spread too far. A real crystal would probably trap those, on single anions or between two, and so have a gap."]}, "run_times": {"this_property": ["r²SCAN single point with electric field gradients (13 atoms, 1,377 k-points): 6 s on 16 vCPUs (AMD EPYC).", "r²SCAN single point with electric field gradients (13 atoms, 637 k-points): 29 s on 4 vCPUs (Intel Xeon).", "Together these used 3.5 vCPU-minutes."]}}